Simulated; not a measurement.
{"formula": "NaInO2", "space_group": "R-3m", "property": "relaxed structure and ground state", "method": {"name": "r²SCAN", "program": "VASP 6.6.1", "in_general": "The crystal is relaxed with density functional theory in VASP, a plane-wave PAW code, using r²SCAN, a meta-GGA functional, with spin. DFT starts from a learned potential's guess (PET-MAD or PET-OMat) where that lies near the starting structure, and from the starting structure too where the guess goes far. A few collinear magnetic orders are tried wherever a moment survives, and the relaxation keeps the starting symmetry unless such an order lowers it. All this is at 0 K, for perfectly ordered crystals, without zero-point energy, spin–orbit coupling, a Hubbard U or long-range dispersion forces. VASP gives the energies, forces and stresses, and our own optimiser moves the atoms and the cell, with the stress corrected for the finite cutoff."}, "structure": {"cell": {"a": 3.24, "c": 16.279}, "sites": [["Na", "3a", 0, 0, 0], ["In", "3b", 0, 0, 0.5], ["O", "6c", 0, 0, 0.2383]], "relaxed_in": "r²SCAN", "starting_structure": "a calculated one from the Materials Project", "before_relaxation": {"space_group": "R-3m", "cell": {"a": 3.246, "c": 16.278}, "sites": [["Na", "3a", 0, 0, 0], ["In", "3b", 0, 0, 0.5], ["O", "6c", 0, 0, 0.2384]]}}, "values": {"volume_Å3_per_atom": 12.33, "density_g_per_cm3": 5.72, "formation_energy_eV_per_atom": -1.893, "cohesive_energy_eV_per_atom": 4.16, "band_gap_eV": 2.71, "least_direct_gap_eV": 2.8, "magnetic_order": "none"}, "notes_on_the_results": {"notes": ["Relaxed NaInO₂: space group R-3m, 4 atoms in the primitive cell, 12.33 Å³ per atom, 5.72 g/cm³", "Neighbours: Na has 6 O at 2.43 Å [NaO₆ octahedron, angles 84 to 96°]. In has 6 O at 2.20 Å [InO₆ octahedron, angles 85 to 95°]. O has 3 In at 2.20 Å and 3 Na at 2.43 Å. The shortest Na–Na distance is 3.24 Å, In–In 3.24 Å and Na–In 3.30 Å.", "Formation energy: −1.893 eV per atom, from bcc Na (space group Im-3m), tetragonal In (space group I4/mmm) and O₂ molecules.", "Magnetism: no moments survive from a start with parallel spins.", "Band gap (r²SCAN): 2.71 eV, indirect, from the zone-boundary point k = (0, 0, 1.5) to Γ. The least direct gap is 2.80 eV, at Γ. Here k is in the reciprocal axes of the conventional cell."]}, "run_times": {"this_calculation": ["VASP, r²SCAN single point, 2 runs (4 atoms): 69 s (108 k-points, spin-polarised, light settings) and 79 s (500 k-points) on 4 vCPUs (AMD EPYC).", "The learned potential PET-OMat, finite-difference Hessian to precondition DFT's relaxation (4 atoms): 9 s on 4 vCPUs (AMD EPYC).", "VASP, r²SCAN relaxation (4 atoms, 108 k-points, 2 steps): 70 s on 4 vCPUs (AMD EPYC).", "VASP, r²SCAN single point with band energies (4 atoms, 196 k-points, bands at 169 k-points): 1.9 min on 4 vCPUs (AMD EPYC).", "Together these used 23 vCPU-minutes."]}}